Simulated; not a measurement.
{"reaction": "[SbF(OH)₅]⁻ + 2 H⁺ + 2 e⁻ ⇌ [SbF(OH)₃]⁻ + 2 H₂O", "what": "Reduction of Sb(V) with 1 × fluoride, at a net charge of −1, to Sb(III), with a proton for each electron", "ligand": {"name": "fluoride", "as_a_neutral_molecule": "HF", "SMILES_without_its_movable_protons,_and_with_its_donors_numbered": "[F-:1]"}, "about": "An equilibrium in water at 25 °C and infinite dilution, of the sort that decides what wet etches, cleans and polishes dissolve and keep in solution. A complex here has one central atom, and is given in its lowest form found, with whatever number of bound waters that has. Ions and ligands are crossed to fill series, so many of these species would really precipitate, polymerise or react further, or form too slowly to be seen, and none of that is considered.", "series": ["Reduction of M(V) with 1 × fluoride, at a net charge of −1, to M(III), with a proton for each electron", "Reduction of Sb(V) with 1 × L, at a net charge of −1, to Sb(III), with a proton for each electron", "Reduction of Sb(V) with n × fluoride, at a net charge of −1, to Sb(III), with a proton for each electron", "Reduction of Sb(V) with 1 × fluoride, at a net charge of q, to Sb(III), with a proton for each electron"], "method": {"solvent": "There are two models of the water, both inside a continuum. The fuller one gives each solute 12 explicit outer waters, beyond any that are bound to its centre. The other has no outer waters. The continuum has no hydrogen bonds, and hydrates small or highly charged ions too weakly, so without outer waters a reaction that neutralises charge is often too favourable by many powers of ten.", "structures": "The learned potential OrbMol-v2, with a cheap continuum and corrections from DFT, searched the number of bound waters, the donors, the protons' places, the shape and the conformation. The lowest forms were then relaxed in B3LYP-D4 by PySCF, in C-PCM water with SMD's radii, with def2-SVP on H to F, def2-TZVP on heavier atoms (less the main groups' f functions), and diffuse functions on N, chalcogens and halogens. They were ranked by their free energy in ωB97M-V, the main method, less 8 kJ/mol for each bound water, which is our estimate of its gain from outer waters. The lowest was given outer waters, as were any close second and any likely form with one or two more bound waters, which may last only among outer ones. The lowest of those was then taken, by that method and the potential's vibrations, or by DFT's own where those were in doubt. It's used in every method. The model with no outer waters uses the form from which that cluster was begun, which needn't be its own lowest. Except under its clusters, a species is described below as it is with no outer waters.", "outer_waters": "The learned potential searched about 250 arrangements of the outer waters on that form, and B3LYP-D4 relaxed the whole of the likeliest cluster in which the solute keeps its protons and ligands. Its vibrations are from one-sided differences of DFT's forces, less the potential's estimate of their anharmonic error. A solute X has the chemical potential of X(H₂O)₁₂, less that of (H₂O)₁₂ at a twelfth of the liquid's concentration. One minimum so stands for the liquid's many arrangements. Bound waters may come off as it relaxes, which leaves more than 12 outer ones, and those further ones are subtracted at water's own chemical potential. The solute's conformation isn't searched again among the waters, so it may keep an inner hydrogen bond that they would really open. A free ligand, or an ion with only water's ligands, usually has the mean of two or three independent searches. Any CCSD(T) value with outer waters is ωB97M-V's, plus what CCSD(T) changes in the reaction without them, in which each proton is for this counted as H₃O⁺ less H₂O. There is none if a species has another form among the waters.", "free_energies": "All methods share the terms for nuclear motion: a rigid rotor with B3LYP-D4's unscaled harmonic vibrations, from differences of its forces, with Grimme's free-rotor entropy for modes under about 100 cm⁻¹. Small imaginary wavenumbers, which waters' nearly free turns often give, count as real. The terms include the spin's multiplicity and the symmetry number, which for a complex and its clusters is that of its donors on the nearest ideal polyhedron, halved if it's chiral and its ligand isn't. A linear complex has the whole molecule's, if that is larger. Other forms, conformers and orbital degeneracy aren't counted. Solutes are at 1 mol/L, and water is the pure liquid.", "energies": "Final energies are single points by PySCF, in the def2-TZVPD basis with density fitting, in SMD's continuum of water at 25 °C, with SMD18's radii for Br and I and at least 2 Å for each metal. Elements past Kr have def2's scalar-relativistic core potentials, and there is no other relativity, no spin–orbit coupling and no counterpoise correction. The second continuum is C-PCM, with 1.2 times the van der Waals radii (1.32 Å for H, and at least 2.4 Å for metals) and no surface tensions. The values in a vacuum are on the same structures. There most ions with two or more negative charges don't bind their last electrons, which only the basis holds in. CCSD(T) is a composite estimate of its basis limit in a vacuum, with ωB97M-V's solvation energy added: Hartree–Fock in quadruple zeta, MP2's correlation extrapolated from triple and quadruple zeta (both by PySCF), and Psi4's DLPNO-CCSD(T) less its local MP2 in triple zeta, with its normal cut-offs, but for a tight one on pairs and looser ones on triples. The bases are jun-cc-pV(n+d)Z for H, B to F and Al to Cl, cc-pwCVnZ for the d block, and aug-cc-pwCVnZ less its highest diffuse shell for the heavier p block, with core potentials from Cu on. The d block's outer cores and the heavier p block's d shells are correlated, and other cores are frozen. On 14 small reactions of ours, the local approximation was 0.014 eV (0.6% of their mean size) from canonical CCSD(T) on average, and at most 0.04 eV (3%), and bound every complex a little too weakly.", "water": "With outer waters, a water molecule's chemical potential is the step from (H₂O)₁₂ to (H₂O)₁₃, by the means of about 16 searches of each. Without them, it's that of one molecule in the continuum, at 55.34 mol/L.", "electrons": "The electron is at the standard hydrogen electrode, with H₂ gas at 1 bar calculated in the same method.", "properties": "Charges, spins and Wiberg's bond orders are of ωB97M-V's orbitals in SMD, in intrinsic atomic orbitals that are built on the free atoms' Hartree–Fock orbitals. The frontier levels are that calculation's too, where the lowest empty one is often a diffuse state, and the dipole is about the centre of mass.", "tests": "Of 464 species that were searched again with twice the starts, 13 came out over 14 kJ/mol lower with outer waters, which is 2.5 powers of ten in a constant, and 13 as much higher. The largest fall was 25 kJ/mol. Of 925 searches of outer waters on ions that had several, 1 ended over 25 kJ/mol above their middle one, or the lower of two. Such a stray is left out, but wouldn't be noticed in a complex with a ligand, which nearly always has only one. In 189 reactions with no outer waters, ωB97M-V/def2-QZVPPD was 2.9 kJ/mol from the main method on average (4.2% of their free energies' mean size). In 189 reactions with no outer waters, ωB97M-V by Psi4 was 0.9 kJ/mol from the main method on average (1.3% of their free energies' mean size).", "runs": "The runs below include those on rival forms, whose warnings needn't apply to the forms that are used."}, "results": [{"model": "with 12 outer waters", "equation": "[SbF(OH)₅]⁻ + 2 H⁺ + 2 e⁻ ⇌ [SbF(OH)₃]⁻ + 2 H₂O", "known_error": "Against 76 potentials that were measured, or follow from measured constants, ωB97M-V's values with 12 outer waters were 0.20 V off on average (34% of their mean size), with a mean error of +0.12. The other methods' average misses were: PBE0-D3(BJ) 0.19, r²SCAN-D4 0.31, CCSD(T) 0.08 (on 12). Between like-charged cases that differ only in the ion or the ligand, the 104 changes were off by 35% of their measured mean size, and 96% of the 83 of 0.2 V or more had the right sign. Within one oxidation state, the 46 changes were off by 14% of their measured mean size, and 100% of the 35 of 0.2 V or more had the right sign. The check of ωB97M-V, whose marks were 0.3 V, 50% and 85%, was passed. For the 6 with this case's charges, the mean error was +0.17, with a standard deviation of 0.39. For the 2 with this ion, the mean error was +0.01. Too few have this ligand to give an error for those.", "scatter": "Independent searches of one solute's outer waters scatter by about 6 kJ/mol, which here is a standard deviation of about 0.04 in the value.", "standard potential against the hydrogen electrode, in V": {"ωB97M-V": 0.46, "PBE0-D3(BJ)": 0.53, "r²SCAN-D4": 0.38, "CCSD(T)": 0.39}, "agreement": "The 4 methods agree in sign, and span 0.15, or 33% of ωB97M-V's value. They share the structures and the model of the water, whose errors aren't in that spread."}, {"model": "with no outer waters", "equation": "[SbF(OH)₅]⁻ + 2 H⁺ + 2 e⁻ ⇌ [SbF(OH)₃]⁻ + 2 H₂O", "known_error": "Against 76 potentials that were measured, or follow from measured constants, ωB97M-V's values with no outer waters were 0.47 V off on average (83% of their mean size), with a mean error of +0.43. The other methods' average misses were: PBE0-D3(BJ) 0.36, r²SCAN-D4 0.27, LC-ωPBE-D3(BJ) 0.44, CCSD(T) 0.29 (on 12). Between like-charged cases that differ only in the ion or the ligand, the 104 changes were off by 29% of their measured mean size, and 99% of the 83 of 0.2 V or more had the right sign. Within one oxidation state, the 46 changes were off by 18% of their measured mean size, and 100% of the 35 of 0.2 V or more had the right sign. The check of ωB97M-V, whose marks were 0.3 V, 50% and 85%, was missed. For the 6 with this case's charges, the mean error was +0.29, with a standard deviation of 0.45. For the 2 with this ion, the mean error was +0.18. Too few have this ligand to give an error for those.", "standard potential against the hydrogen electrode, in V": {"ωB97M-V": 0.46, "PBE0-D3(BJ)": 0.49, "r²SCAN-D4": 0.34, "LC-ωPBE-D3(BJ)": 0.39, "CCSD(T)": 0.4}, "agreement": "The 5 methods agree in sign, and span 0.15, or 33% of ωB97M-V's value. They share the structures and the model of the water, whose errors aren't in that spread.", "in_another_continuum": {"ωB97M-V in C-PCM": 0.43}}], "change_per_unit_of_pH_V": -0.059, "free_energy's_parts_kJ_per_mol, with H₂ as the reductant": {"ωB97M-V energy in a vacuum": -47.5, "ωB97M-V SMD solvation": -29.8, "B3LYP-D4 nuclear motion, with spin and symmetry": -11.9, "total with no outer waters": -89.2, "ωB97M-V change to the model with outer waters": 1.3, "total with 12 outer waters": -87.9}, "species": [{"species": "[SbF(OH)₅]⁻", "spin": "singlet", "coordination_number": 6, "shape": "octahedral", "opposite_each_other": ["F and OH", "OH and OH", "OH and OH"], "bonds_to_the_centre": [{"donor": "F", "B3LYP-D4_lengths_Å": [1.995], "ωB97M-V_bond_orders": [0.43]}, {"donor": "OH", "B3LYP-D4_lengths_Å": [2.005, 2.006, 2.007, 2.011, 2.012], "ωB97M-V_bond_orders": [0.59, 0.58, 0.58, 0.57, 0.58]}], "ωB97M-V_charges_e": {"Sb": 2.43, "F": -0.68, "OH, on average": -0.55}, "most_positive_proton": {"on": "O", "ωB97M-V_charge_e": 0.397, "B3LYP-D4_bond_length_Å": 0.971}, "ωB97M-V_levels_eV": {"highest filled": -10.879, "lowest empty": 0.353}, "ωB97M-V_dipole_D": 6.11, "ωB97M-V_SMD_solvation_energy_kJ_per_mol": -305.0, "CCSD_T1_diagnostic": 0.0147, "B3LYP-D4_zero_point_energy_kJ_per_mol": 177.5, "symmetry_number": 4, "searched": {"relaxations by the learned potential": 132, "constitutions ranked by DFT": 4, "forms that DFT began to relax": 7}, "B3LYP-D4_harmonic_wavenumbers_cm⁻¹": "140 153 163 165 178 213 226 227 237 244 266 267 268 272 474 500 538 557 561 564 902 913 919 922 936 3768 3771 3772 3773 3775", "B3LYP-D4_atoms_Å": "Sb 0.000 0.000 0.000; F -1.087 0.667 1.535; O 1.122 -0.613 -1.553; O -0.969 -1.758 0.128; O 0.928 1.776 -0.069; O 1.329 -0.560 1.396; O -1.509 0.665 -1.143; H -0.498 -2.338 0.749; H 2.104 -0.950 0.959; H 0.442 2.373 -0.661; H -1.293 0.506 -2.077; H 0.893 -1.532 -1.773", "its_clusters_with_outer_waters": [{"hydrogen_bonds_given_to_the_outer_waters": 4, "hydrogen_bonds_taken_from_them": 7, "ωB97M-V_charge_on_them_e": -0.25, "B3LYP-D4_bonds_to_the_centre_Å": {"F": [1.991], "OH": [1.988, 1.995, 2.01, 2.012, 2.037]}, "ωB97M-V_chemical_potential_less_that_with_no_outer_waters_kJ_per_mol": 11.4}], "the_first_cluster's_B3LYP-D4_atoms_Å": "Sb 0.000 0.000 0.000; F -0.909 0.503 1.698; O 0.871 -0.502 -1.771; O -1.052 -1.713 0.010; O 0.965 1.738 0.017; O 1.446 -0.803 1.115; O -1.583 0.849 -0.907; H -0.544 -2.439 0.436; H 2.332 -0.732 0.669; H 0.561 2.406 -0.591; H -1.551 0.687 -1.874; H 1.157 -1.431 -1.755; O -2.642 -2.185 -2.133; H -2.653 -3.123 -2.374; H -2.023 -2.111 -1.359; O 0.005 3.773 -1.613; H -0.906 3.813 -1.241; H -0.082 3.334 -2.495; O -1.236 -0.218 -3.557; H -0.392 -0.412 -3.090; H -1.832 -0.931 -3.236; O 0.735 -3.400 1.468; H 1.148 -2.501 1.410; H 1.283 -3.964 0.902; O 3.254 3.151 0.467; H 2.454 2.575 0.438; H 2.955 3.974 0.015; O -2.440 3.368 -0.396; H -2.199 2.419 -0.550; H -3.245 3.513 -0.915; O -0.040 2.409 -3.994; H 0.846 2.005 -3.841; H -0.653 1.653 -3.913; O 3.938 -0.741 0.008; H 4.138 0.067 -0.534; H 4.024 -1.483 -0.610; O 4.429 1.531 -1.424; H 3.733 1.472 -2.117; H 4.076 2.185 -0.771; O -4.156 -0.208 -0.668; H -3.275 0.227 -0.632; H -3.957 -1.015 -1.179; O 2.351 1.163 -3.276; H 2.707 0.646 -4.016; H 1.852 0.509 -2.717; O 2.185 5.293 -0.978; H 1.349 4.822 -1.219; H 1.901 6.057 -0.454"}, {"species": "[SbF(OH)₃]⁻", "spin": "singlet", "coordination_number": 4, "shape": "seesaw", "opposite_each_other": ["F and OH"], "bonds_to_the_centre": [{"donor": "F", "B3LYP-D4_lengths_Å": [2.207], "ωB97M-V_bond_orders": [0.33]}, {"donor": "OH", "B3LYP-D4_lengths_Å": [2.041, 2.041, 2.099], "ωB97M-V_bond_orders": [0.64, 0.64, 0.57]}], "ωB97M-V_charges_e": {"Sb": 1.58, "F": -0.77, "OH, on average": -0.6}, "most_positive_proton": {"on": "O", "ωB97M-V_charge_e": 0.383, "B3LYP-D4_bond_length_Å": 0.972}, "ωB97M-V_levels_eV": {"highest filled": -9.181, "lowest empty": 1.081}, "ωB97M-V_dipole_D": 2.75, "ωB97M-V_SMD_solvation_energy_kJ_per_mol": -273.1, "CCSD_T1_diagnostic": 0.0163, "B3LYP-D4_zero_point_energy_kJ_per_mol": 103.3, "symmetry_number": 1, "searched": {"relaxations by the learned potential": 264, "constitutions ranked by DFT": 7, "forms that DFT began to relax": 8}, "B3LYP-D4_harmonic_wavenumbers_cm⁻¹": "124 130 189 194 223 239 292 311 335 427 489 527 768 852 870 3765 3766 3770", "B3LYP-D4_atoms_Å": "Sb 0.000 0.000 0.000; F -0.169 -0.687 -2.091; O -1.728 0.959 -0.507; O 1.268 1.337 -0.877; O 0.045 1.294 1.652; H -1.978 0.656 -1.396; H 1.361 1.081 -1.810; H -0.108 2.221 1.405", "its_clusters_with_outer_waters": [{"hydrogen_bonds_given_to_the_outer_waters": 3, "hydrogen_bonds_taken_from_them": 6, "ωB97M-V_charge_on_them_e": -0.36, "B3LYP-D4_bonds_to_the_centre_Å": {"F": [2.368], "OH": [2.028, 2.033, 2.075]}, "ωB97M-V_chemical_potential_less_that_with_no_outer_waters_kJ_per_mol": -5.3}], "the_first_cluster's_B3LYP-D4_atoms_Å": "Sb 0.000 0.000 0.000; F -0.668 -0.657 -2.175; O -1.924 0.642 0.143; O 0.681 1.657 -0.950; O 0.330 1.033 1.769; H -2.493 0.263 -0.561; H 0.706 1.553 -1.926; H 0.013 1.961 1.797; O -0.446 -0.385 3.923; H -0.193 0.156 3.126; H -0.733 0.284 4.589; O -0.283 3.870 1.937; H 0.443 3.986 1.275; H -1.112 3.732 1.417; O -2.507 3.245 0.451; H -3.330 3.281 0.960; H -2.314 2.274 0.335; O -3.271 -0.557 -2.088; H -3.591 0.125 -2.698; H -2.301 -0.641 -2.281; O 3.986 3.091 1.672; H 3.587 2.409 2.266; H 4.642 2.612 1.144; O 0.794 3.269 4.416; H 1.487 2.636 4.119; H 0.342 3.517 3.577; O 2.539 1.397 3.238; H 2.595 0.601 3.812; H 1.776 1.202 2.628; O 2.133 -0.943 4.725; H 2.183 -0.840 5.688; H 1.176 -0.817 4.503; O 0.478 1.083 -3.738; H 1.285 0.705 -4.118; H 0.026 0.326 -3.282; O -0.969 1.645 5.725; H -1.849 2.044 5.652; H -0.357 2.288 5.276; O 1.783 3.889 0.123; H 2.573 3.606 0.637; H 1.439 3.062 -0.299; O -2.429 -1.908 2.768; H -1.738 -1.377 3.235; H -2.571 -2.678 3.337"}], "run_times": ["a search by a learned potential (OrbMol-v2, with a cheap continuum), with single points and forces by B3LYP-D4 in C-PCM water in PySCF, 2 runs (11 to 12 atoms): 99 to 121 s each on 8 vCPUs (AMD EPYC).", "relaxation of the likeliest forms by B3LYP-D4 in C-PCM water, in PySCF (12 atoms): 314 s on 8 vCPUs (AMD EPYC).", "a search by a learned potential (OrbMol-v2, with a cheap continuum), with single points by B3LYP-D4 in C-PCM water in PySCF, 2 runs (3 to 8 atoms): 18 to 60 s each on 8 vCPUs (AMD EPYC).", "relaxation of the likeliest forms by B3LYP-D4 in C-PCM water, in PySCF, 3 runs (3 to 11 atoms): 17 to 134 s each on 4 vCPUs (AMD EPYC).", "vibrations by B3LYP-D4 in C-PCM water, in PySCF, 4 runs (2 to 12 atoms): 5 to 388 s each on 4 vCPUs (AMD EPYC, Intel Xeon).", "def2-TZVPD single points in PySCF, in four functionals in SMD water, and in ωB97M-V also in C-PCM and a vacuum, 10 runs (2 to 12 atoms): 5 to 223 s each on 4 vCPUs (AMD EPYC, Intel Xeon).", "a search of outer waters by a learned potential (OrbMol-v2, with a cheap continuum), 3 runs (44 to 48 atoms): 715 to 867 s each on 32 vCPUs (AMD EPYC).", "relaxation with outer waters by B3LYP-D4 in C-PCM water, in PySCF, 3 runs (44 to 48 atoms): 560 to 925 s each on 16 vCPUs (AMD EPYC, Intel Xeon).", "vibrations with outer waters by B3LYP-D4 in C-PCM water, in PySCF, 3 runs (44 to 48 atoms): 1,252 to 1,766 s each on 32 vCPUs (AMD EPYC).", "def2-TZVPD single points in PySCF, in three functionals in SMD water, 3 runs (44 to 48 atoms): 588 to 919 s each on 16 vCPUs (AMD EPYC).", "a search for forms with more bound waters by a learned potential (OrbMol-v2, with a cheap continuum), with single points by B3LYP-D4 in C-PCM water in PySCF (11 atoms): 26 s on 8 vCPUs (AMD EPYC).", "relaxation by B3LYP-D4 in C-PCM water, in PySCF (2 atoms): 17 s on 4 vCPUs (AMD EPYC)."]}